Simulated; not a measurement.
{"formula": "CaFe2AsN", "space_group": "Cmcm", "property": "magnetic moments under pressure", "method": {"name": "r²SCAN, from cells of slightly less and more volume with the shape and atoms relaxed, at 0 K", "program": "dft", "known_error": "In our tests of r²SCAN on three strongly magnetic metals, the net moment's fall with pressure was within 12% of the measured one in two of them, but three times too small in YFe₂, and in 29 crystals whose d ln m/d ln V was 1 or more, another meta-GGA found no magnetic order in half, and typically differed by a factor of two in the rest."}, "notes": ["The remaining notes are on the crystal's structure and ground state.", "r²SCAN can give a metal moments that are too large, or that the real one lacks, and can choose the wrong order."], "caution": "The crystal's structure or ground state is in some doubt; see the notes after the results.", "structure": {"cell": {"a": 3.627, "b": 10.995, "c": 7.214}, "sites": [["Ca", "4c", 0, 0.4635, 0.25], ["Fe", "8f", 0, 0.1623, 0.049], ["As", "4c", 0, 0.7349, 0.25], ["N", "4a", 0, 0, 0]], "relaxed_in": "r²SCAN", "starting_structure": "a calculated one from the Alexandria database"}, "values": {"log_moment_slope_with_log_volume": 0.82, "hydrostatic_bulk_modulus_GPa": 106}, "ground_state": {"method": "r²SCAN", "program": "dft", "energy_above_hull_meV_per_atom": 0, "magnetic_order": "antiferromagnetic"}, "notes_on_the_results": {"notes": ["With 2% less and more volume (steps of 0.02 in ln V), and the shape and atoms relaxed, in the same magnetic order, the pressure changes by +2.22 and −2.03 GPa, which is a bulk modulus of 106 GPa. Each 1% of volume changes a by 0.38%, b by 0.26% and c by 0.35%.", "The integral of the spin density's size, which is 1.22 μB per atom, changes by −1.69% when squeezed and by +1.60% when stretched, so d ln m/d ln V is 0.82.", "The remaining notes are on the crystal's structure and ground state.", "The ground state's bands, in r²SCAN, touch or overlap only slightly, and that functional can close a real gap."]}, "run_times": {"this_property": ["r²SCAN relaxation in a fixed cell, 6 runs (20 atoms, 144 k-points, spin-polarised): from 29 s (1 step) to 48 s (4 steps) on 16 vCPUs (Intel Xeon), summing to 3.6 min."]}}